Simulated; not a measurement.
{"formula": "Ca3Cd2Tl", "space_group": "Cmmm", "property": "plasma frequency and Fermi velocity", "method": {"name": "r²SCAN", "program": "The DFT code and BoltzTraP2 26.3.1", "known_error": "In our tests on 28 metals, its plasma frequencies missed the measured ones by 13% in the median and were mostly too high, most of all in the magnets Fe and FeSn, at 1.7 and 2.6 times the measured."}, "notes": ["BoltzTraP2 interpolated the bands from 513 irreducible k-points. The sums over the Fermi surface are at 300 K, without spin–orbit coupling. The plasma frequency is Drude's, unscreened. All electrons are taken to have one mean free path λ, which isn't calculated. Correlations that make electrons heavier are left out."], "structure": {"cell": {"a": 5.401, "b": 16.225, "c": 3.839}, "sites": [["Ca", "2a", 0, 0, 0], ["Ca", "4i", 0, 0.3334, 0], ["Cd", "4j", 0, 0.1683, 0.5], ["Tl", "2c", 0.5, 0, 0.5]], "relaxed_in": "r²SCAN", "starting_structure": "a calculated one from the Alexandria database"}, "values": {"plasma_frequency_eV": 5.62, "rms_fermi_velocity_1e5_m_per_s": 7.94, "resistivity_times_mean_free_path_1e-16_ohm_m2": 13.2, "lowest_plasma_frequency_eV": 5.52, "highest_plasma_frequency_eV": 5.73, "resistivity_times_mean_free_path_along_best_axis_1e-16_ohm_m2": 12.5, "resistivity_times_mean_free_path_along_worst_axis_1e-16_ohm_m2": 13.6}, "ground_state": {"method": "r²SCAN", "program": "dft", "energy_above_hull_meV_per_atom": 3, "magnetic_order": "none"}, "notes_on_the_results": {"notes": ["The plasma frequency is 5.73 eV along c, 5.63 along b and 5.52 along a, with a root mean square of 5.62. On their own k-mesh, these sums have 0.54 states per eV and atom at the Fermi level.", "The resistivity times λ is 12.5 × 10⁻¹⁶ Ω m² along c, 13.6 along a and 13.6 along b, with a harmonic mean of 13.2."]}, "run_times": {"this_property": ["r²SCAN single point with band energies (6 atoms, 280 k-points, bands at 85 k-points): 20 s on 4 vCPUs (Intel Xeon).", "r²SCAN single point with band energies, 4 runs (6 atoms, 280 k-points): from 4 s (bands at 204 k-points) to 9 s (bands at 320 k-points) on 16 vCPUs, summing to 24 s.", "BoltzTraP2, band interpolation and Boltzmann transport, 3 runs (6 atoms, 5 bands): from 13 s (85 irreducible k-points) to 14 s (513 irreducible k-points) on 4 vCPUs (AMD EPYC), summing to 41 s.", "Together these used 10 vCPU-minutes."]}}